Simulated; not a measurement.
{"formula": "Mg14AlSi", "space_group": "P-6m2", "property": "optical response and colour of a metal", "method": {"name": "r²SCAN", "program": "dft", "known_error": "In our tests on 21 metals, its reflectance near 633 nm missed the measured one by 4 percentage points in the median, but by 19 to 28 in copper, TiN and AuAl₂, and in an earlier test by 38 in VN."}, "notes": ["The spectrum is that of independent particles, without local fields or spin–orbit coupling. The free electrons' damping isn't calculated, but taken as 0.1 eV. The transitions between bands are smeared by 0.1 eV, and their lifetimes, which would smooth peaks and dips, are left out.", "A reflectance is a flat surface's at normal incidence, and the colour is that of its mirror reflection in daylight. They and ε are means over polarisations. The film is free-standing and has that mean ε, and the sunlight is AM1.5G. The sphere is far smaller than the wavelength, and a value for a range is a mean over photon energy.", "The lowest plasmon is taken as the first energy at which ε₁ rises through zero with an ε₂ under 2, or under 5 if that zero is sharp. The strongest peak of energy loss can lie far higher. Over 8 eV ε₁ often grazes zero, so the plasmon can be many eV wide, and another zero could have counted. Its energy hasn't been tested against measurement."], "caution": "The crystal's structure or ground state is in some doubt; see the notes after the results.", "structure": {"cell": {"a": 6.234, "c": 10.114}, "sites": [["Mg", "2g", 0, 0, 0.2491], ["Mg", "3j", 0.8329, 0.1671, 0], ["Mg", "3k", 0.8347, 0.1653, 0.5], ["Mg", "6n", 0.4972, 0.5028, 0.2533], ["Al", "1c", "1/3", "2/3", 0], ["Si", "1d", "1/3", "2/3", 0.5]], "relaxed_in": "r²SCAN", "starting_structure": "a calculated one from the Alexandria database"}, "values": {"unscreened_plasma_energy_of_free_electrons_eV": 5.26, "least_unscreened_plasma_energy_over_polarisations_eV": 5.1, "polarisation_of_plasmon_and_onset": "none, as they are those of the mean ε", "lowest_plasmon_eV": 11.76, "interband_onset_eV": null, "reflectance_percent": {"450 nm": 87, "550 nm": 87, "633 nm": 86, "650 nm": 86}, "permittivity_at_633_nm": {"ε1": -34, "ε2": 17}, "interband_ε2": {"0.5 eV": 178, "0.75 eV": 105, "1 eV": 77, "1.25 eV": 53, "1.5 eV": 38, "2 eV": 16, "3 eV": 4.3, "5 eV": 0.78}, "plasmonic_quality_−ε1/ε2_at_633_nm": 1.9, "colour_CIELAB": {"L*": 95, "a*": 0, "b*": 0, "C*": 0}, "sunlight_absorbed_by_an_opaque_piece_percent": 14, "daylight_through_a_10_nm_film_percent": 18, "width_of_hyperbolic_range_eV": 0.0, "absorption_of_a_small_sphere_in_water_um2_per_um3": {"400 to 700 nm": 5.6, "700 to 1350 nm": 1.5}, "mean_interband_ε2_from_800_to_2500_nm": 82}, "ground_state": {"method": "r²SCAN", "program": "dft", "energy_above_hull_meV_per_atom": 76, "magnetic_order": "none"}, "notes_on_the_results": {"notes": ["The free electrons' plasma energy is 5.26 eV (5.1 across c and 5.6 along c). With the transitions between bands, the lowest plasmon lies at 11.76 eV, where the mean ε₁ rises through zero and ε₂, with the free electrons' part, is 0.07.", "The mean ε₂ of the transitions between bands is already over 1 at 0.3 eV, the lowest energy that is looked at, so no onset is given. But it falls under 1 higher up. Counting only energies below 5 eV, it stays there longest from 4.65 eV, and that stretch lasts up to 20 eV, as far as is looked. A clear window, in which it stays under 1 just above the plasmon, is looked for only where the plasmon lies under 5 eV.", "At 633 nm, depending on the polarisation, it reflects 85% across c and 88% along c, a contrast of 3 points.", "The absorption of a small sphere of it in water has no strong, clear peak between 0.5 and 5 eV, but rises to 192 μm² per μm³ by 5 eV. The sphere's plasmon needs ε₁ near −3.5 and a small ε₂.", "The remaining notes are on the crystal's structure and ground state.", "Learned potentials relaxed some other structures of this formula and put them higher, and DFT didn't calculate them, so one may still be lower."]}, "run_times": {"this_property": ["r²SCAN single point with independent-particle optics (16 atoms, 245 k-points, 176 bands, k·p interpolation between the k-points): 4.8 min on 4 vCPUs (Intel Xeon)."]}}